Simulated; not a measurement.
{"formula": "YUF6", "space_group": "Fm-3m", "property": "Bader charges", "method": {"name": "r²SCAN+U (U = 1 eV on uranium), with Bader's analysis of the density", "program": "our DFT code", "known_error": "In our tests on over 100 crystals, our DFT code's and VASP's mean charges of an element differed by 0.01 e in the median, and by about 0.3 e at most, in perchlorates, where our DFT code's match a calculation with all the electrons."}, "notes": ["A Bader charge is not an oxidation state: in a salt it's usually smaller, and in an alloy it also counts how the atoms share the space.", "Our own script averages the atoms' charges, and gives any maximum of the density on a bond between two like atoms of a non-metal or metalloid to those atoms.", "The values leave out spin–orbit coupling.", "The remaining notes are on the crystal's structure and ground state.", "The ground state's moments on uranium are the spins alone, without the orbital moments that spin–orbit coupling brings. The real moments on uranium, and their order, may be quite different, or they may vanish.", "In our tests on UO₂, CeO₂ and CeF₃, the gap in r²SCAN+U was about 1 to 3 eV too narrow (against the measured gaps in Chen and Kaltsoyannis, J. Phys. Chem. C 126, 11426, 2022; Lukens et al., Chemical Science, 2023; and Itoh et al., Journal of Luminescence, 2009).", "With spin–orbit coupling a gap in r²SCAN+U is usually too narrow, so it needn't be nearer the real one than the gap without.", "r²SCAN+U can choose the wrong magnetic order, or give one to a crystal that really has none."], "caution": "The crystal's structure or ground state is in some doubt; see the notes after the results.", "structure": {"cell": {"a": 9.022}, "sites": [["Y", "4a", 0, 0, 0], ["U", "4b", 0.5, 0.5, 0.5], ["F", "24e", 0.2413, 0, 0]], "relaxed_in": "r²SCAN+U (U = 1 eV on uranium)", "starting_structure": "a calculated one from the Alexandria database"}, "values": {"mean_charges_e": {"Y": 2.42, "U": 2.42, "F": -0.81}, "mean_basin_volumes_Å3": {"Y": 12.6, "U": 21.0, "F": 18.6}}, "ground_state": {"method": "r²SCAN+U", "program": "our DFT code", "energy_above_hull_meV_per_atom": 154, "magnetic_order": "ferromagnetic", "kind_of_order_is_decided_in_this_method": false}, "notes_on_the_results": {"notes": ["The basins leave out 21% of the cell, where the density is under 0.001 electrons per bohr³.", "The remaining notes are on the crystal's structure and ground state.", "The magnetic order is undecided, since the lowest states are too close to rank with confidence.", "The gap depends on the order: in r²SCAN+U and on the same k-points, another state, with opposed spins and no net moment, has a gap that is 0.06 eV wider."]}, "run_times": {"this_property": ["Our DFT code, r²SCAN+U single point with Bader charges (8 atoms, 6×6×6 k-mesh, spin-polarised): 12 s on 4 vCPUs (AMD EPYC)."]}}